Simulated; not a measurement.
{"formula": "CaNb4O6", "space_group": "P4/mmm", "property": "plasma frequency and Fermi velocity", "method": {"name": "r²SCAN", "program": "The DFT code and BoltzTraP2 26.3.1", "known_error": "In our tests on 28 metals, its plasma frequencies missed the measured ones by 13% in the median and were mostly too high, most of all in the magnets Fe and FeSn, at 1.7 and 2.6 times the measured."}, "notes": ["BoltzTraP2 interpolated the bands from 147 irreducible k-points. The sums over the Fermi surface are at 300 K, without spin–orbit coupling. The plasma frequency is Drude's, unscreened. All electrons are taken to have one mean free path λ, which isn't calculated. Correlations that make electrons heavier are left out."], "values": {"plasma_frequency_eV": 3.39, "rms_fermi_velocity_1e5_m_per_s": 5.22, "resistivity_times_mean_free_path_1e-16_ohm_m2": 23.0, "lowest_plasma_frequency_eV": 3.19, "highest_plasma_frequency_eV": 3.48, "resistivity_times_mean_free_path_along_best_axis_1e-16_ohm_m2": 22.8, "resistivity_times_mean_free_path_along_worst_axis_1e-16_ohm_m2": 23.4}, "structure": {"cell": {"a": 4.164, "c": 8.003}, "sites": [["Ca", "1a", 0, 0, 0], ["Nb", "2e", 0, 0.5, 0.5], ["Nb", "2h", 0.5, 0.5, 0.2498], ["O", "1b", 0, 0, 0.5], ["O", "1c", 0.5, 0.5, 0], ["O", "4i", 0, 0.5, 0.2327]], "relaxed_in": "r²SCAN", "starting_structure": "a calculated one from the Alexandria database"}, "ground_state": {"method": "r²SCAN", "program": "dft", "energy_above_hull_meV_per_atom": 94, "magnetic_order": "none"}, "notes_on_the_results": {"notes": ["The plasma frequency is 3.48 eV in the ab plane and 3.19 along c, with a root mean square of 3.39. On their own k-mesh, these sums have 0.20 states per eV and atom at the Fermi level.", "The resistivity times λ is 22.8 × 10⁻¹⁶ Ω m² in the ab plane and 23.4 along c, with a harmonic mean of 23.0."]}, "run_times": {"this_property": ["r²SCAN single point with band energies (11 atoms, 384 k-points, bands at 65 k-points): 23 s on 4 vCPUs (AMD EPYC).", "r²SCAN single point with band energies, 2 runs (11 atoms, 384 k-points): 13 s (bands at 147 k-points) and 14 s (bands at 320 k-points) on 16 vCPUs (AMD EPYC).", "BoltzTraP2, band interpolation and Boltzmann transport, 2 runs (11 atoms, 5 bands): 4 s (65 irreducible k-points) and 4 s (147 irreducible k-points) on 4 vCPUs (AMD EPYC).", "Together these used 9.3 vCPU-minutes."]}}